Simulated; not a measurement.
{"formula": "PaSeBr2", "space_group": "P2_1/m", "property": "effective masses", "method": {"name": "r²SCAN+rVV10 without spin–orbit coupling or phonons, as the bare bands' conductivity masses, averaged over each edge's carriers at 300 K", "program": "The DFT code and BoltzTraP2 26.3.1"}, "notes": ["A carrier's mass is the harmonic mean over directions.", "The distance to the next band is the least at one k-point, among the states within 0.1 eV of the edge.", "The moments are held in their order, which a real crystal may have lost at 300 K. Another order, even of nearly the same energy, can halve or double a heavy mass.", "Values are capped at 50 mₑ. A heavier mass is only rough, and the interpolation's noise can make it far too light.", "In reality an actinide's 5f bands are much changed by spin–orbit coupling and by correlation, which are left out, so the figures for any edge that is made of them are only a rough guide.", "The remaining notes are on the crystal's structure and ground state.", "Few compounds of Pa have been made, so a missing competing phase is likelier than usual.", "A partly filled 5f shell has several states in r²SCAN, and a calculation can end in one that is up to 0.1 eV per atom above the lowest, with another gap and another ranking of the magnetic orders.", "r²SCAN puts the filled 5f levels of protactinium too high and the empty ones too low, so the real gap may be much wider than r²SCAN's, as it was by 1.5 to 2 eV in our tests of three dioxides.", "With spin–orbit coupling a gap in r²SCAN+rVV10 is usually too narrow, so it needn't be nearer the real one than the gap without.", "r²SCAN+rVV10 can choose the wrong magnetic order, or give one to a crystal that really has none."], "caution": "Some of these results are doubtful; see the notes after them.", "structure": {"cell": {"a": 6.609, "b": 4.272, "c": 9.726, "beta": 90.54}, "sites": [["Pa", "2e", 0.1012, 0.25, 0.1796], ["Se", "2e", 0.7606, 0.25, 0.9902], ["Br", "2e", 0.0842, 0.25, 0.6633], ["Br", "2e", 0.4361, 0.25, 0.338]], "relaxed_in": "r²SCAN+rVV10", "starting_structure": "a calculated one from the Alexandria database"}, "values": {"electron_mass_mₑ": 14, "electron_masses_by_direction_mₑ": {"along b": 5.1, "at 24° from a": "over 50", "at 10° from [101]": "over 50"}, "electron_density_of_states_mass_mₑ": 12, "effective_density_of_conduction_states_at_300_K_per_cm3": 1e+21, "distance_to_the_next_conduction_band_of_its_spin_eV": 0.03, "hole_mass_mₑ": "over 50", "hole_masses_by_direction_mₑ": {"at 4° from a": "over 50", "at 4° from the normal to the ab plane": "over 50", "along b": "over 50"}, "hole_density_of_states_mass_mₑ": 28, "effective_density_of_valence_states_at_300_K_per_cm3": 3.6e+21, "distance_to_the_next_valence_band_of_its_spin_eV": 0.04}, "ground_state": {"method": "r²SCAN+rVV10", "program": "dft", "energy_above_hull_meV_per_atom": 75, "magnetic_order": "antiferromagnetic"}, "notes_on_the_results": {"notes": ["Electrons: 5.09 mₑ along b, 73 at 24° from a and 150 at 10° from [101], with a harmonic mean of 13.8. Their density-of-states mass, with all bands and valleys, is 12.0 mₑ. At the edge's own wavevector, the next band of its spin lies 0.13 eV higher. Among the states within 0.1 eV of the edge, that vertical distance falls to about 0.03 eV.", "Holes: 450 mₑ at 4° from a, 1400 at 4° from the normal to the ab plane and 3100 along b, with a harmonic mean of 930. Their density-of-states mass, with all bands and valleys, is 27.6 mₑ. At the edge's own wavevector, the next band of its spin lies 0.08 eV lower. Among the states within 0.1 eV of the edge, that vertical distance falls to about 0.04 eV.", "The gap of these bands, 0.79 eV, is well under HSE06's, 2.50, so their edges may be other states than the real ones, or have other shapes.", "The magnetic cell is twice as large as the crystal's primitive cell. That folds the bands, so the next band can be the same one, brought from another wavevector.", "The remaining notes are on the crystal's structure and ground state.", "The crystal's relaxation moved far from the starting structure.", "The ground state's moments on protactinium are the spins alone, without the orbital moments that spin–orbit coupling brings. The real moments on protactinium, and their order, may be quite different, or they may vanish."], "on_the_method": {"known_error": "We have no test on magnets or on bands as narrow as its electrons' and holes', whose masses depend strongly on the functional, and whose real carriers often hop as small polarons."}}, "run_times": {"this_property": ["r²SCAN+rVV10 single point with band energies, 5 runs (16 atoms, 72 k-points, spin-polarised): from 34 s (bands at 2 k-points) to 2.4 min (bands at 301 k-points) on 16 vCPUs (Intel Xeon), summing to 7.7 min.", "BoltzTraP2, band interpolation and Boltzmann transport (16 atoms, 20 bands, 319 irreducible k-points): 5 s on 4 vCPUs (Intel Xeon).", "Together these used 2.1 vCPU-hours."]}}